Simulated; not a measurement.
{"formula": "UAl", "space_group": "Pmma", "property": "Bader charges", "method": {"name": "r²SCAN, with Bader's analysis of the density", "program": "our DFT code", "known_error": "In our tests on over 100 crystals, our DFT code's and VASP's mean charges of an element differed by 0.01 e in the median, and by about 0.3 e at most, in perchlorates, where our DFT code's match a calculation with all the electrons."}, "notes": ["A Bader charge is not an oxidation state: in a salt it's usually smaller, and in an alloy it also counts how the atoms share the space.", "Our own script averages the atoms' charges, and gives any maximum of the density on a bond between two like atoms of a non-metal or metalloid to those atoms.", "Electrons between the atoms, as in an electride, count as an atom's unless the density has a maximum there.", "The values leave out spin–orbit coupling.", "The remaining notes are on the crystal's structure and ground state.", "A partly filled 5f shell has several states in r²SCAN, and a calculation can end in one that is up to 0.1 eV per atom above the lowest, with another gap and another ranking of the magnetic orders. In our tests, r²SCAN's volumes for metals with moments on uranium ran from 4% too small to 7% too large.", "DFT can miss strong correlation in the 5f bands of uranium, so the real states at the Fermi level may be quite different."], "caution": "The crystal's structure or ground state is in some doubt; see the notes after the results.", "structure": {"cell": {"a": 4.69, "b": 2.804, "c": 5.604}, "sites": [["U", "2e", 0.25, 0, 0.1077], ["Al", "2f", 0.25, 0.5, 0.6178]], "relaxed_in": "r²SCAN", "starting_structure": "a calculated one from the Alexandria database"}, "values": {"mean_charges_e": {"U": 0.03, "Al": -0.03}, "mean_basin_volumes_Å3": {"U": 21.1, "Al": 15.8}}, "ground_state": {"method": "r²SCAN", "program": "our DFT code", "energy_above_hull_meV_per_atom": 7, "magnetic_order": "antiferromagnetic"}, "notes_on_the_results": {"notes": ["The remaining notes are on the crystal's structure and ground state.", "The ground state's moments on uranium are the spins alone, without the orbital moments that spin–orbit coupling brings. The real moments on uranium, and their order, may be quite different, and in many such metals they vanish.", "Only some starts reach its moments, and DFT often gives such a metal moments that the real one lacks, so this one's may not be real."]}, "run_times": {"this_property": ["Our DFT code, r²SCAN single point with Bader charges (4 atoms, 2,720 k-points, spin-polarised): 5.1 min on 16 vCPUs (Intel Xeon)."]}}